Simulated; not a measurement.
{"formula": "Sc6SbAs2Te3", "space_group": "C2/m", "property": "Mössbauer parameters", "of": {"nucleus": "121Sb"}, "method": {"name": "r²SCAN", "program": "dft", "known_error": "In our tests its isomer shifts missed 16 measured ones by 0.5 mm/s on average, and its quadrupole couplings missed 83 measured ones of various elements, three of them Sb's, by 10% in the median."}, "notes": ["The parameters are for atoms at rest. Velocities are for the γ ray of 37.13 keV. The coupling is eQVzz, for the ground level's tabulated quadrupole moment Q of −543 mb (Stone, IAEA, INDC(NDS)-0833, 2021).", "The isomer shift is against InSb, from the density at the nucleus by a straight line that is fitted to the measured shifts of 16 sites. In our tests that line put InSb itself at +0.47 mm/s, and not at zero. How well it ranks similar crystals hasn't been tested.", "Spin–orbit coupling is left out, which can move the gradients at and beside Sb and Te. In our tests it moved some heavy elements' by next to nothing, and Bi's in Bi₂Se₃ by over half."], "structure": {"cell": {"a": 17.829, "b": 4.036, "c": 8.201, "beta": 104.12}, "sites": [["Sc", "4i", 0.1685, 0, 0.1172], ["Sc", "4i", 0.1766, 0, 0.5661], ["Sc", "4i", 0.487, 0, 0.7483], ["Sb", "2a", 0, 0, 0], ["As", "4i", 0.3319, 0, 0.6623], ["Te", "2c", 0, 0, 0.5], ["Te", "4i", 0.3367, 0, 0.1654]], "relaxed_in": "r²SCAN", "starting_structure": "a calculated one from the Alexandria database"}, "values": {"sites": {"Sb": {"isomer_shift_mm_per_s": 1.52, "quadrupole_coupling_mm_per_s": -0.98, "Vzz_1e21_V_per_m2": 2.25, "asymmetry": 0.09, "Vzz_axis": "along a"}}}, "ground_state": {"method": "r²SCAN", "program": "dft", "energy_above_hull_meV_per_atom": 41, "magnetic_order": "none"}, "notes_on_the_results": {"notes": ["By Löwdin's projections, Sb's valence shell holds 1.58 s and 4.12 p electrons, of which the p orbital along the axis of Vzz holds 1.38 electrons, and the two across it 1.37 each on average. These counts move charge from anions to cations, so they compare only between sites with like neighbours, and to about 0.03 electron. In our tests an imbalance of under 0.2 electron followed the gradient poorly. In a few test crystals an s electron was worth about −19 mm/s of shift, and a p electron +1."]}, "run_times": {"this_property": ["r²SCAN single point with electric field gradients, 2 runs (12 atoms): 14 s (288 k-points) and 29 s (756 k-points) on 16 vCPUs (AMD EPYC).", "r²SCAN single point (12 atoms, 288 k-points): 16 s on 16 vCPUs (AMD EPYC).", "Together these used 16 vCPU-minutes."]}}